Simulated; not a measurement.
{"formula": "KPbB5O9", "space_group": "P2_1/c", "property": "effective masses", "method": {"name": "r²SCAN without spin–orbit coupling or phonons, as the bare bands' conductivity masses, averaged over each edge's carriers at 300 K", "program": "The DFT code and BoltzTraP2 26.3.1"}, "notes": ["A carrier's mass is the harmonic mean over directions.", "The distance to the next band is the least at one k-point, among the states within 0.1 eV of the edge.", "Spin–orbit coupling on its heavy atoms can change the masses markedly.", "Coordinates of k are in the reciprocal axes of the conventional cell.", "The remaining notes are on the crystal's structure and ground state.", "The gap in r²SCAN is typically 20 to 30% too narrow, by our tests.", "With spin–orbit coupling a gap in r²SCAN is usually too narrow, so it needn't be nearer the real one than the gap without."], "caution": "Some of these results are doubtful; see the notes after them.", "structure": {"cell": {"a": 6.736, "b": 8.43, "c": 13.728, "beta": 94.61}, "sites": [["K", "4e", 0.0149, 0.1489, 0.0972], ["Pb", "4e", 0.4081, 0.0189, 0.7313], ["B", "4e", 0.0257, 0.7087, 0.6839], ["B", "4e", 0.115, 0.0175, 0.311], ["B", "4e", 0.3189, 0.23, 0.3949], ["B", "4e", 0.3213, 0.6833, 0.5739], ["B", "4e", 0.4606, 0.1731, 0.0589], ["O", "4e", 0.0455, 0.6176, 0.2062], ["O", "4e", 0.1188, 0.6298, 0.7708], ["O", "4e", 0.1309, 0.6692, 0.5969], ["O", "4e", 0.1824, 0.1659, 0.8368], ["O", "4e", 0.2791, 0.0633, 0.3691], ["O", "4e", 0.3151, 0.2466, -0.0006], ["O", "4e", 0.356, 0.6432, 0.4791], ["O", "4e", 0.4295, 0.1334, 0.1513], ["O", "4e", 0.4748, 0.736, 0.6374]], "relaxed_in": "r²SCAN", "starting_structure": "a calculated one from the Materials Cloud three-dimensional crystals database, as copied in the data set Massive Atomic Diversity"}, "values": {"electron_mass_mₑ": 2.0, "electron_masses_by_direction_mₑ": {"at 19° from the normal to the ab plane": 1.3, "along b": 1.6, "at 19° from a": 7.7}, "electron_density_of_states_mass_mₑ": 2.5, "effective_density_of_conduction_states_at_300_K_per_cm3": 1e+20, "conduction_bottom_at": "Γ", "distance_to_the_next_conduction_band_eV": 0.01, "hole_mass_mₑ": 9.5, "hole_masses_by_direction_mₑ": {"along b": 7.0, "at 12° from the normal to the bc plane": 9.3, "at 12° from c": 16}, "hole_density_of_states_mass_mₑ": 10, "effective_density_of_valence_states_at_300_K_per_cm3": 8.1e+20, "valence_top_at": "near k = (0.41, 0, −0.47)", "distance_to_the_next_valence_band_eV": 0.0}, "ground_state": {"method": "r²SCAN", "program": "dft", "energy_above_hull_meV_per_atom": 0, "magnetic_order": "none"}, "notes_on_the_results": {"notes": ["With spin–orbit coupling the conduction bottom is at a point near k = (0.42, 0, −0.08), so the electrons' masses may differ from these.", "The remaining notes are on the crystal's structure and ground state.", "The ground state's band edges weren't searched for again with spin–orbit coupling, so its gap with that may be too wide."], "on_the_method": {"known_error": "We have no test on bands as narrow as its holes', whose masses depend strongly on the functional, and whose real carriers often hop as small polarons."}}, "run_times": {"this_property": ["r²SCAN single point with band energies, 7 runs (64 atoms, 18 k-points): from 17 s (bands at 1 k-point) to 3.3 min (bands at 320 k-points) on 16 vCPUs (Intel Xeon), summing to 12 min.", "BoltzTraP2, band interpolation and Boltzmann transport (64 atoms, 11 bands, 509 irreducible k-points): 14 s on 4 vCPUs (AMD EPYC).", "Together these used 3.3 vCPU-hours."]}}